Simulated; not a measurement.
{"formula": "La2Pd4AlSn3", "space_group": "P-4m2", "property": "orbital make-up of the electronic states", "method": {"name": "r²SCAN, with Löwdin's projections of the states", "program": "our DFT code", "known_error": "In our tests on 61 crystals, our DFT code and VASP agreed within 0.05 eV on a centre and 1 point on a share nine times in ten, but another choice of orbitals often changes a share by 10 to 60% of itself, and typically moves a centre by 0.1 eV, or by 0.3 for an early metal's d and 0.7 for a metal's p."}, "notes": ["Our DFT code projects the states on free atoms' orbitals, made orthogonal by Löwdin's method, and our own script averages over energy, so counts and shares are approximate.", "A shell's centre is the mean energy of the middle 80% of its filled states, over all its element's atoms, and its marks are the means around their 10% and 90% points. Its count includes its share of the bonds, so a formally empty shell has one too.", "Energies are from the Fermi level, and states are counted down to −12 eV, or −17 for La 5d, Al 3p, Sn 5s and Sn 5p. A shell may have gaps between its marks, so its centre is a mean and needn't be a level. Weight in a distant band can pull a mark far out, and the centre too.", "Densities of states are of both spins, and are converged to about 5%, except beside narrow peaks and in dips. Those at the Fermi level are averaged over about 0.1 eV, so beside a steep edge they take in its tail.", "The rest of the states lies in shells that aren't named, such as most elements' outer s, or in no orbital, as between the atoms. Most metals' empty p shells aren't projected on, so their neighbours' counts and shares take in part of that weight.", "The d shell of La is wide enough to take in part of the neighbours' states, so its weight in the filled states and at the Fermi level can be too high.", "The f shell of La is empty in the free atom, so its count is mixed in from other states, and its weight in the filled states and at the Fermi level depends much on the projection.", "These states are calculated without spin–orbit coupling, which would split Sn 5p."], "values": {"filled_shells": {"La 5d": {"electrons_per_atom": 2.0, "centre_eV": -2.1, "lower_mark_eV": -6.4, "upper_mark_eV": -0.2}, "La 4f": {"electrons_per_atom": 0.1, "centre_eV": -1.71, "lower_mark_eV": -4.6, "upper_mark_eV": -0.2}, "Pd 4d": {"electrons_per_atom": 9.3, "centre_eV": -3.36, "lower_mark_eV": -4.6, "upper_mark_eV": -2.0}, "Al 3p": {"electrons_per_atom": 2.1, "centre_eV": -2.67, "lower_mark_eV": -6.9, "upper_mark_eV": -0.3}, "Sn 5s": {"electrons_per_atom": 1.3, "centre_eV": -7.73, "lower_mark_eV": -8.9, "upper_mark_eV": -2.7}, "Sn 5p": {"electrons_per_atom": 2.7, "centre_eV": -2.75, "lower_mark_eV": -5.0, "upper_mark_eV": -0.4}}, "states_at_the_fermi_level_per_eV_per_atom": 0.58, "mean_states_per_eV_per_atom_in_ranges_from_the_fermi_level": {"−1.5 to 0 eV": 0.59, "−0.3 to 0 eV": 0.58, "0 to 0.3 eV": 0.54, "0 to 1.5 eV": 0.42}, "shares_at_the_fermi_level_percent": {"La 5d": 32, "Sn 5p": 28, "Pd 4d": 18, "Al 3p": 10, "La 4f": 3, "Sn 5s": 2, "the rest": 7}, "states_at_the_fermi_level_per_eV_per_atom_of_its_element": {"La 5d": 0.93, "La 4f": 0.088, "Pd 4d": 0.27, "Al 3p": 0.55, "Sn 5s": 0.033, "Sn 5p": 0.54}}, "structure": {"cell": {"a": 4.542, "c": 10.669}, "sites": [["La", "2g", 0, 0.5, 0.2497], ["Pd", "1a", 0, 0, 0], ["Pd", "1b", 0.5, 0.5, 0], ["Pd", "2g", 0, 0.5, 0.6227], ["Al", "1c", 0.5, 0.5, 0.5], ["Sn", "1d", 0, 0, 0.5], ["Sn", "2g", 0, 0.5, 0.8688]], "relaxed_in": "r²SCAN", "starting_structure": "a calculated one from the Alexandria database"}, "ground_state": {"method": "r²SCAN", "program": "our DFT code", "energy_above_hull_meV_per_atom": 35, "magnetic_order": "none"}, "notes_on_the_results": {"notes": ["Within 1.5 eV of the Fermi level the density of states, per eV and atom and averaged over about 0.1 eV, is highest (0.84) at −0.65 eV. It stays above half of that from −1.53 to +0.42 eV, which reaches beyond those 1.5 eV. Within 1.5 eV of the Fermi level it is lowest (0.35) at the upper end of that range."]}, "run_times": {"this_property": ["Our DFT code, r²SCAN single point with density of states (10 atoms, 256 k-points, 1,350-point k-mesh for the density of states): 48 s on 16 vCPUs (AMD EPYC)."]}}